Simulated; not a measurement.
{"formula": "Fr2NaSbF6", "space_group": "Fm-3m", "property": "refractive index and optical absorption", "method": {"name": "r²SCAN with spin–orbit coupling, by independent particles, with the shift that would give HSE06's gap without the coupling, and without excitons, local fields or phonons", "program": "dft", "known_error": "In our tests it missed 15 measured gaps of compounds of Tl, Pb or Bi by 0.4 eV on average, mostly too low, and eight refractive indices were 4% too high."}, "notes": ["Each transition is smeared by 0.1 eV, which limits how well an onset is placed.", "The onsets rest on HSE06's gap, which is too narrow in such halides, and leave out excitons, which lower a real edge and so take back part of that error. In our tests on five, that gap lay from 1.5 eV under the measured edge of absorption to 0.3 above it.", "The remaining notes are on the crystal's structure and ground state.", "Nearly all the compounds of Fr from which the hull is built are copies of like elements' compounds, so a missing competing phase is likelier than usual.", "The gap of a halide in r²SCAN is typically 25 to 35% too narrow, by our tests.", "With spin–orbit coupling a gap in r²SCAN is usually too narrow, so it needn't be nearer the real one than the gap without."], "structure": {"cell": {"a": 9.188}, "sites": [["Fr", "8c", 0.25, 0.25, 0.25], ["Na", "4a", 0, 0, 0], ["Sb", "4b", 0.5, 0.5, 0.5], ["F", "24e", 0.2587, 0, 0]], "relaxed_in": "r²SCAN", "starting_structure": "a guess, made by putting other elements into another crystal's structure, with its cell estimated from like compounds, by learned potentials and a fit to DFT's volumes"}, "values": {"refractive_index_at_long_wavelengths": 1.67, "electronic_permittivity": 2.77, "refractive_index_at_589_nm": 1.69, "abbe_number": 35, "onset_of_direct_absorption_at_1_per_μm_eV": 5.51, "onset_above_band_gap_eV": 0.37, "onset_of_direct_absorption_at_10_per_μm_eV": 5.51, "direct_absorption_at_589_nm_per_μm": 0, "efficiency_of_an_ideal_solar_cell_0.5_μm_thick_by_direct_absorption_percent": 0.0}, "ground_state": {"method": "r²SCAN", "program": "dft", "energy_above_hull_meV_per_atom": 68, "magnetic_order": "none"}, "notes_on_the_results": {"notes": ["Every transition is moved up by 0.83 eV, which without the coupling would make the least direct gap 5.65 eV, as in HSE06. The coupling narrows r²SCAN's least direct gap by 0.13 eV, to 4.68 eV, which the shift makes 5.51 eV. It narrows r²SCAN's band gap by 0.32 eV, and the same change turns the 5.46 eV in HSE06 into 5.14 eV.", "Up to 13 eV, the mean ε₂, smoothed by 0.1 eV, has peaks of 4.1 at 5.6 eV, 4.0 at 6.2 eV and 2.8 at 9.3 eV.", "Without the coupling, by the same functional and shift, absorption would reach 1 per μm at 5.65 eV, which is 0.19 eV above its band gap of 5.46 eV; the index at 589 nm would be 1.69; the Abbe number would be 36.6; a film's efficiency would be 0.0%."]}, "run_times": {"this_property": ["r²SCAN single point (10 atoms, 4×4×4 k-mesh): 8 s on 4 vCPUs (Intel Xeon).", "HSE06 single point with band energies (10 atoms, 3×3×3 k-mesh, bands at 5 k-points): 13 s on 16 vCPUs (Intel Xeon).", "r²SCAN+SOC single point with band energies (10 atoms, 4×4×4 k-mesh, with a search for the band edges over many further k-points): 21 s on 16 vCPUs (AMD EPYC).", "r²SCAN+SOC single point with independent-particle optics (10 atoms, 5×5×5 k-mesh, 30×30×30 k-mesh for the optics, 78 empty bands): 30 min on 32 vCPUs (Intel Xeon).", "r²SCAN single point with independent-particle optics (10 atoms, 5×5×5 k-mesh, 30×30×30 k-mesh for the optics, 39 empty bands): 3.8 min on 16 vCPUs (Intel Xeon).", "r²SCAN single point with independent-particle optics (10 atoms, 5×5×5 k-mesh, 39 empty bands, k·p interpolation between the k-points): 3.5 min on 4 vCPUs (Intel Xeon).", "Together these used 17 vCPU-hours."]}}